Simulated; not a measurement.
{"formula": "GaHfSbO6", "space_group": "P4_2nm", "property": "large polarons", "method": {"name": "r²SCAN, by Fröhlich's model and Feynman's solution of it, from the band masses, the Born charges and the vibrations at Γ", "program": "dft", "known_error": "In our tests on six simple semiconductors and halides, the electrons' coupling lay within 20% of the value that follows from measurements in five (listed by Devreese, arXiv:cond-mat/0004497) and was half of it in CuCl (whose measured phonon we took from memory), and holes, edges of d or f bands and compounds of Pb, Bi or Po weren't tested."}, "notes": ["Spin–orbit coupling is left out. Where an edge is made of the levels of Hf or Sb, other than s levels, it can change that carrier's mass severalfold, and the other values change with the mass.", "Masses are in electron masses, at the polar phonons' energy from each band edge, and α is the Fröhlich coupling. The model leaves out short-range forces, which can trap a carrier whatever its α.", "The remaining notes are on the crystal's structure and ground state.", "The gap in r²SCAN is typically 20 to 30% too narrow, by our tests."], "caution": "Some of these results are doubtful; see the notes after them.", "structure": {"cell": {"a": 4.693, "c": 9.307}, "sites": [["Ga", "2a", 0, 0, 0], ["Hf", "2a", 0, 0, 0.3317], ["Sb", "2a", 0, 0, 0.6669], ["O", "4c", 0.1878, 0.1878, 0.8328], ["O", "4c", 0.1988, 0.1988, 0.5064], ["O", "4c", 0.2002, 0.2002, 0.1621]], "relaxed_in": "r²SCAN", "starting_structure": "a calculated one from the Alexandria database"}, "values": {"electron_frohlich_coupling": 1.47, "electron_polaron_binding_meV": 113, "electron_polaron_mass_m_e": 0.48, "hole_frohlich_coupling": 3.2, "hole_polaron_binding_meV": 252, "hole_polaron_mass_m_e": 3.5, "mean_longitudinal_polar_phonon_meV": 75}, "ground_state": {"method": "r²SCAN", "program": "dft", "energy_above_hull_meV_per_atom": 35, "magnetic_order": "none"}, "notes_on_the_results": {"notes": ["ε∞ is 4.16 and ε₀ is 15.7, and 1/ε∞ − 1/ε₀, as a mean over directions, is 0.177. The longitudinal polar modes that screen most lie between 44 and 95 meV.", "Electrons, at Γ: the conductivity mass is 0.37, and α uses ⟨√m⟩² = 0.37. Summed over the polar modes, α is 1.47, and with a mean phonon of 75 meV the length √(ħ/2mω) is 11.7 Å. The polaron is bound by 113 meV, and its mass is 0.48.", "Holes, at Γ: the conductivity mass is 1.7, and α uses ⟨√m⟩² = 1.8. Summed over the polar modes, α is 3.20, and with a mean phonon of 75 meV the length √(ħ/2mω) is 5.4 Å. The polaron is bound by 252 meV, and its mass is 3.5. So heavy a carrier, with so short a length, may really be a small polaron, which this model doesn't describe."]}, "run_times": {"this_property": ["r²SCAN DFPT Γ-point phonons, permittivity and Born charges with their ground state (18 atoms, 75 k-points, further k-points of its own for the field's response): 76 s on 16 vCPUs (Intel Xeon).", "r²SCAN single point with band energies (18 atoms, 75 k-points, bands at 49 k-points): 23 s on 4 vCPUs (AMD EPYC).", "Together these used 22 vCPU-minutes."]}}